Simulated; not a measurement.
{"formula": "Sr5CaAl2O8F2", "space_group": "Fmm2", "property": "point defect", "of": {"defect": "F vacancy"}, "method": {"name": "r²SCAN supercell at one k-point, searched from several starting structures in PBEsol, corrected for its size, and set against HSE06's band edges", "program": "VASP 6.6.1, with our DFT code for the band edges and the permittivity, and pydefect 0.10.1 for the correction", "known_error": "Seven anion vacancies' levels were 0.6 eV from measured ones on average; formation energies were 0.5 eV off for Schottky and Frenkel pairs, nearly all in halides, and a like calculation of neutral oxygen vacancies was 0.8 eV off."}, "notes": ["Charges from +1 to −1 were calculated, in a supercell of 72 atoms whose images lie 9.5 Å apart. There, at one mean-value k-point, away from Γ, VASP relaxed six defect structures with PBEsol, and then, with r²SCAN, the best at each charge that the defect held. A relaxation stops, often at its first step in the second functional, once it is predicted to gain under 4 meV more in the first or 8 meV in the second, and that gain is counted. One that runs out of steps may have up to 50 meV left. The size correction (after Kumagai and Oba) uses a static permittivity of 16.1 to 17.1 by axis.", "The remaining notes are on the crystal's structure and ground state.", "The gap in r²SCAN is typically 20 to 30% too narrow, by our tests."], "caution": "Some of these results are doubtful; see the notes after them.", "structure": {"cell": {"a": 9.514, "b": 11.077, "c": 9.41}, "sites": [["Sr", "4a", 0, 0, 0], ["Sr", "8b", 0.25, 0.25, 0.0903], ["Sr", "8d", 0.1678, 0, 0.3359], ["Ca", "4a", 0, 0, 0.6623], ["Al", "8c", 0, 0.2497, 0.3366], ["O", "8c", 0, 0.1471, 0.4831], ["O", "8c", 0, 0.1466, 0.1934], ["O", "16e", 0.1418, 0.1473, 0.8327], ["F", "8d", 0.2441, 0, 0.5872]], "relaxed_in": "r²SCAN", "starting_structure": "a calculated one from the Materials Project"}, "values": {"host_band_gap_eV": 5.99, "stable_charges": [1, 0, -1], "transition_levels": [{"charges": "+1/0", "above_valence_band_eV": 3.49, "below_conduction_band_eV": 2.5}, {"charges": "0/-1", "above_valence_band_eV": 4.82, "below_conduction_band_eV": 1.18}], "formation_energy_with_fermi_level_at_valence_band_top_eV": {"+1": -2.64, "0": 0.86, "-1": 5.67}, "formation_energy_with_fermi_level_in_mid_gap_eV": 0.36, "growth_for_these_energies": {"favours_the_defect": "most", "chemical_potentials_from_elements_at_0_K_eV": {"F": -6.09}, "in_equilibrium_with": ["the phases into which the crystal would decompose, in its place", "solid SrF₂ from the Materials Project", "solid Sr₂Al₃O₆F (structure by analogy)", "solid Sr₃AlO₄F from the Materials Project", "solid Sr₆Al₇O₁₆ (structure by analogy)"]}, "opposite_growth": {"chemical_potentials_from_elements_at_0_K_eV": {"F": -3.88}, "in_equilibrium_with": ["the phases into which the crystal would decompose, in its place", "O₂ gas at 1000 K and 1 bar", "solid SrF₂ from the Materials Project", "solid Sr₂Al₃O₆F (structure by analogy)", "solid Sr₃AlO₄F from the Materials Project"], "adds_to_formation_energy_eV": 2.21}, "unpaired_electrons": {"+1": 0, "0": 1, "-1": 0}, "capture_of_a_carrier": {"charge_before": 0, "captures": "hole", "zero_phonon_line_eV": 3.49, "relaxation_energy_eV": 1.14, "mean_phonon_energy_meV": 44, "huang_rhys_factor": 25.7, "classical_barrier_to_nonradiative_capture_eV": 1.22, "emission_peak_if_radiative_eV": 2.35, "emission_width_at_300_K_eV": 0.63}}, "ground_state": {"method": "r²SCAN", "program": "our DFT code", "energy_above_hull_meV_per_atom": 9, "magnetic_order": "none"}, "notes_on_the_results": {"notes": ["Aligned by the mean electrostatic potential, HSE06's valence-band top lies 0.77 eV below r²SCAN's, and its conduction-band bottom 0.08 eV above r²SCAN's, whose gap is 5.14 eV with the supercell's settings. Unless it is said below, a deep level stays put while those edges move, so its depth changes by that edge's shift.", "At a charge of +1, its nearest Ca (at first 2.43 Å away) moves about 0.1 Å outwards, and its 5 nearest Sr (at first 2.47 to 2.77 Å away) move about 0.05 Å outwards. At a charge of 0, with one unpaired electron and 76% of the atoms' spin on five Sr and one Ca, its nearest Ca (at first 2.43 Å away) moves by under 0.05 Å on average, and its 5 nearest Sr (at first 2.47 to 2.77 Å away) move by under 0.05 Å on average. At a charge of −1, its nearest Ca (at first 2.43 Å away) moves about 0.05 Å inwards, and its 5 nearest Sr (at first 2.47 to 2.77 Å away) move about 0.05 Å inwards.", "These energies put the crystal 9 meV per atom above its competing phases of other formulas, which is within the functional's error, so it is taken as level with them, which narrows the chemical potentials' range or fixes them.", "At a charge of 0 the defect can capture a hole from the valence-band top, which frees 3.49 eV. The atoms then move, by 2.7 amu^½ Å in mass-weighted distance, and give 1.14 eV to phonons, so the emission peaks at 2.35 eV. Of that relaxation, 0.49 eV is the correction for the cell's size, mostly for the ions' polarisation beyond it. The motion and its forces are only those within the cell. By the forces that set off that motion, the phonons' mean energy is 44 meV, and so the Huang–Rhys factor is 26. That makes the band 0.53 eV wide at half its height in the cold, and 0.63 eV at 300 K. The two states' parabolas cross 1.2 eV up, which is the classical barrier to capture without light. Any error in HSE06's gap passes into these energies. Stiff modes rule the phonons' mean energy, so the Huang–Rhys factor is a lower bound. The hole is taken from its band's edge, though by this method it first traps itself in this crystal, by 0.77 eV, which would lower the zero-phonon line by as much. In our tests in GaN, this method's emission peaks were 0.15 to 0.9 eV too low.", "F₂ and O₂ are taken as no richer than at 1000 K and 1 bar, and all else is at 0 K. With the Fermi level less than 2.64 eV above the valence-band top, or less than 0.32 eV below the conduction-band bottom, its energy is below zero, so it would form until it had pushed the Fermi level back.", "HSE06 often makes so wide a gap too narrow, by a few tenths of an eV or, in the widest, by over 2 eV, so levels may lie further from one edge or both than is given, and one just inside the true gap may be missed. The edges' error also passes into the formation energies of charged states, and of those with a shallow or localised carrier."]}, "run_times": {"this_property": ["Our DFT code, r²SCAN single point (18 atoms, 36 k-points): 14 s on 4 vCPUs (Intel Xeon).", "Our DFT code, HSE06 single point with band energies (18 atoms, 3×3×3 k-mesh, bands at 2 k-points): 69 s on 16 vCPUs (Intel Xeon).", "Our DFT code, r²SCAN single point with band energies (18 atoms, 75 k-points, bands at 4 k-points): 16 s on 4 vCPUs (Intel Xeon).", "Our DFT code, r²SCAN DFPT Γ-point phonons, permittivity and Born charges with their ground state (18 atoms, 36 k-points, further k-points of its own for the field's response): 35 s on 16 vCPUs (AMD EPYC).", "pydefect, finite-size charge corrections, 7 runs: 2 to 3 s each on 4 vCPUs (AMD EPYC), summing to 16 s.", "Its runs, timed or not, include those on the perfect crystal, and any on an element, but not those behind its hull of competing phases."]}}